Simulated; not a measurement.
{"material": "amorphous Ga₅Se₈₁S₁₄", "family": "selector and phase-change alloys", "design": {"base": "Se", "second": "Ga", "second_percent": 5, "third": "S", "third_percent": 14, "fourth": null, "fourth_percent": 0}, "nominal_atomic_percent": {"Ga": 5.0, "S": 14.0, "Se": 81.0}, "method": "A learned potential (a NEP) cooled 6 melts of about 100 atoms (starting temperature 1200 K) at 0.7 K/ps, under 0.3 GPa, and another, PET-MAD, annealed them. r²SCAN+rVV10 then relaxed each glass's atoms and volume at 0 K. The melts were cooled under a load, which was chosen to bring six trial glasses near their measured densities. So fast a quench leaves more disorder than a real glass has, and the composition may really crystallise or unmix. The cells were relaxed in r²SCAN+rVV10 at one k-point, without spin, first by VASP and then more tightly by our DFT code, which moved a cell's atoms by up to 2.43 Å. The density, the neighbours, the spectrum and HSE06's levels are our DFT code's, of the cells as it left them. The moduli, the formation energy and any dielectric constant are VASP's, of the cells as VASP had left them. A cell counts as relaxed if no force is over 0.15 eV/Å. A learned potential proposes how the ions follow a strain or a field, and directions in which it slides are pinned. That can leave one cell's modulus a fifth too high. The moduli are Voigt's averages, an upper bound. Neighbours are counted within 0.4 Å of the sum of their covalent radii but not across four-membered rings, and their means are over the atoms. The mean bond length averages each kind of bond's median. The formation energy is from the elements' crystals and molecules, whose runs had their own cutoff and k-meshes, with no correction. The electrons' responses are plain r²SCAN's. The spectrum is our DFT code's, of independent electrons on a 2×2×2 mesh, with the empty bands raised by HSE06's shift. Tauc's line is fitted where α is 100,000 to 400,000 per cm. The index is at 1550 nm, from that spectrum alone. The index leaves out the defects' absorption, below the Tauc gap or under 0.25 eV in r²SCAN. From that cut up to the foot of the range of Tauc's fit, or to 0.2 eV above the cut if that is higher, ε₂ is capped by a curve of Tauc's form, (1 − cut/E)², which is scaled to meet the spectrum there, so that ε₂ falls to zero with no step. That shape is a choice. The index's standard error holds the cut and the cap still. A nearly gapless cell's index can be a fifth from the others'. The gap between a cell's HSE06 levels is left out where its gap at Γ in r²SCAN+rVV10 is under 0.25 eV, as such a cell may have a lower state with spin. In plain r²SCAN the mean gap of the cells whose HSE06 gaps are given is 0.84 eV at Γ, but 0.75 eV on the spectrum's mesh, so a gap at Γ can overstate a cell's band gap.", "check_against_measurements": {"summary": "Against measurements on chalcogenide films and glasses, this method's mean error, and its root-mean-square error in a change, were: density 3% low and 4% (32 cases, and 1 with no value); Young's modulus 14% low and 20% (32 cases); index 7% high and 11% (18 cases); dielectric constant κ 4% high and 24% (8 cases, and 2 with no value); Tauc gap 22% low and 29% (27 cases). Over amorphous materials of all sorts, they were 1% high and 2% for 50 bond lengths, and 1% high and 13% for 53 coordination numbers. Between like materials the Tauc gap did no better than predicting no change. There were too few cases to judge dielectric constant κ. No formation energy or thermal conductivity was compared. The check didn't have the cap on the spectrum, or our DFT code's relaxation, spectra and levels, so the errors with those are untested.", "properties": {"density": {"bar": "met", "least_change_taken_as_resolved": "10%"}, "Young's modulus": {"bar": "missed, with an error in a change of 20%, against a bar of 13% and 44% for predicting no change", "least_change_taken_as_resolved": "22%"}, "refractive index": {"bar": "missed, with an error in a change of 11%, against a bar of 3.5% and 22% for predicting no change", "least_change_taken_as_resolved": "13%"}, "mean bond length": {"bar": "missed, with an error in a change of 2.7% among films, against a bar of 2% and 22% for predicting no change", "least_change_taken_as_resolved": "4%"}, "mean coordination number": {"bar": "missed, with an error in a change of 13% (15% among films), against a bar of 10% and 69% for predicting no change", "least_change_taken_as_resolved": "17%"}}, "failed": {"Tauc gap, between like materials": "an error in a change of 29%, against a bar of 9% and 24% for predicting no change"}}, "density_g_per_cm3": {"mean": 3.966, "standard_error": 0.027, "cells": 6}, "youngs_modulus_gpa": null, "refractive_index": {"mean": 2.562, "standard_error": 0.018, "cells": 6}, "tauc_gap_ev": {"mean": 1.435, "standard_error": 0.074, "cells": 6}, "mean_coordination": {"mean": 2.13, "standard_error": 0.013, "cells": 6}, "mean_bond_length_angstrom": {"mean": 2.332, "standard_error": 0.002, "cells": 6}, "formation_energy_ev_per_atom": {"mean": 0.02, "standard_error": 0.008, "cells": 6}, "reuss_lower_bound_on_youngs_modulus_gpa": null, "neighbours": {"Ga": {"S": {"number": 1.267, "median_distance_angstrom": 2.302}, "Se": {"number": 2.767, "median_distance_angstrom": 2.42}}, "S": {"Ga": {"number": 0.452, "median_distance_angstrom": 2.302}, "S": {"number": 0.095, "median_distance_angstrom": 2.007}, "Se": {"number": 1.5, "median_distance_angstrom": 2.212}}, "Se": {"Ga": {"number": 0.171, "median_distance_angstrom": 2.42}, "S": {"number": 0.26, "median_distance_angstrom": 2.212}, "Se": {"number": 1.596, "median_distance_angstrom": 2.359}}}, "spectrum": {"note": "Near and below the gap it includes the defect states that so fast a quench leaves. There one cell's transition can dominate, and so coarse a mesh can exaggerate it.", "photon_energy_ev": [0.4, 0.9, 1.4, 1.9, 2.4, 2.9, 3.4, 3.9, 4.4], "epsilon_2": [0.0, 3.711, 0.949, 1.081, 3.492, 5.436, 6.595, 7.216, 7.015]}, "each_cells_hse06_gap_between_levels_at_gamma_ev": [2.008, null, null, 0.504, null, null], "hse06_shift_of_the_spectrum_ev": 0.501, "each_cells_refractive_index": [2.556, 2.572, 2.521, 2.504, 2.601, 2.616], "notes_on_the_results": {"why_null": "Values of youngs_modulus_gpa and reuss_lower_bound_on_youngs_modulus_gpa that aren't known to be sound are left out.", "remarks": ["Cell 2 gave no response to a field. As VASP had left it, its gap in r²SCAN is under 0.25 eV, which is too narrow for a finite field.", "Cell 3 gave no response to a field. As VASP had left it, its gap in r²SCAN is under 0.25 eV, which is too narrow for a finite field.", "Cell 4 gave no response to a field. As VASP had left it, its gap in r²SCAN is under 0.25 eV, which is too narrow for a finite field.", "Cell 4 gave no elastic constants. The learned potential, which proposes the ions' moves, kept sliding into other minima.", "HSE06's highest filled and lowest empty levels at Γ may be a defect's.", "HSE06's shift is how much further apart it puts the six levels on each side of the gap, on average, than r²SCAN does.", "Tauc's line is fitted to the cells' mean r²SCAN spectrum of independent electrons, raised by HSE06's shift, where α is 100,000 to 400,000 cm⁻¹.", "The cells that have a spectrum have a mean density of 3.966 g/cm³.", "The index depends on the place and the shape of its cut. With a linear ramp from 0.2 eV below the cut to 0.2 eV above it, in place of the cap, it would be 2.579."]}, "run_times": ["melt and quench on a learned NEP in LAMMPS, and an anneal on PET-MAD-S 1.6, 6 runs (97 to 102 atoms): 1,039 to 1,304 s each on 4 vCPUs (AMD EPYC).", "r²SCAN+rVV10 relaxation in our DFT code, 6 runs (97 to 102 atoms): 99 to 550 s each on 8 vCPUs (AMD EPYC, Intel Xeon).", "r²SCAN optical spectrum and HSE06 levels in our DFT code, 6 runs (97 to 102 atoms): 132 to 331 s each on 16 vCPUs (AMD EPYC, Intel Xeon)."]}